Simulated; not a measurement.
{"step": "RhCl(CO)* → RhCl* + CO*", "covered_by": "O*, 16 in the cell, or 15.0 a nm²", "face": "Rh(211)", "about": "Part of a network of reactions for the thermal atomic layer deposition of Rh on itself. The slab was cut from the crystal at rev-vdW-DF2's lattice (a = 3.811 Å), and is 8.4 Å thick, with its lowest 50% of atoms held. It has (111) terraces three atoms wide, between (100) steps. In rev-vdW-DF2's tests of this slab with Cl, CO and an adatom, a finer k-mesh than the energies' moved an energy of adsorption by up to 0.02 eV (1.3%), a wider cell (where the site was the same) by 0.006 eV (0.4%), and more held layers by 0.03 eV (1.7%), where the percentages are of those energies' mean size. The clean slab has no moment in rev-vdW-DF2, but r²SCAN+rVV10 has a magnetic state that is 2 meV an atom lower, which isn't used.", "method": "Plane-wave PAW DFT in our DFT code. rev-vdW-DF2 made the structures and vibrations, from starts that learned potentials proposed, and r²SCAN+rVV10, optB88-vdW and RPBE are single points on those structures. optB88-vdW is close kin to rev-vdW-DF2, so their agreement shows little. RPBE has no dispersion, so it binds large fragments too weakly, to the slab and to each other. A star marks what is adsorbed. Energies are electronic, with no zero-point energy unless they say so. PET-MAD ran with D3 dispersion. The slab is Rh72, with its lowest 36 atoms held, in a cell of 1.07 nm² by 25 Å, with a dipole correction. Its k-mesh is 2×2 shifted for structures and 3×3 for energies, which are extrapolated from a Gaussian smearing of 0.2 eV. Each energy had a search for lower electronic states. rev-vdW-DF2's also tested for a magnet, and the other methods have spin only where it found one. In a bond or a structure the slab's atoms are marked (s) and the layer's (l), and z is from the slab's highest atom under the layer alone. Atoms count as bonded within 1.22 times the sum of their covalent radii plus 0.1 Å, and hollows of different stacking aren't told apart. Wavenumbers are with the slab held still, so by the reduced mass the stretch of a bond to one of its atoms is too low, by up to about half where that atom is much the lighter. The layer is held still too, so the stretch of a heavy atom's bond to one of its light atoms can be several times too low. The layer's copies are spectators, and whatever the equation names is added to them. Every structure has that same count, which stay whole on the slab but are arranged anew, and its energy is taken against the layer alone, as its own search arranged it, which needn't be the lowest way. What is added can squeeze the spectators into the rest of a small cell, which can cost more than on a wide face at this coverage. Only a metal atom that is added, bare or in a complex, may bond to spectators, and not if one of its ligands is their like. Any other bond to one counts as another species, and so as another step. Whether such a layer would form, or last at a process's temperature, isn't tested here. Each reactant and product is at its lowest found, in a cell of its own with the whole layer.", "the_layer_alone_in_rev-vdW-DF2": {"copies_by_their_bonds": {"O to 3 Rh": 10, "O to 2 Rh": 4, "O to 4 Rh": 2}}, "search": "The learned potential PET-MAD began 18 scans and 40 guesses with the bonds half made, tried tops in 112 further arrangements of the spectators, and refined the lowest. DFT tried 3 of its lowest paths, and a lower one may exist. Moves between sites, of the spectators too, are taken to be faster than the step.", "known_errors": ["Against 15 barriers of small molecules on Ru, Rh, Ir and NiAl, derived from measurements (three are those of functionals that match molecular beams, one of them RPBE), the mean absolute error was 0.41 eV (46% of the mean size) in rev-vdW-DF2, 0.50 (55%) in r²SCAN+rVV10, 0.35 (39%) in optB88-vdW and 0.16 (18%) in RPBE. On average rev-vdW-DF2 put the 7 from the gas 0.56 eV (77%) too low, the 5 splittings on the surface 0.29 eV (31%) too low and the 3 recombinations 0.28 eV (22%) too high. In rev-vdW-DF2, 29 differences between them of over 0.2 eV (0.87 on average) were 58% off, and 86% had the right sign. So rev-vdW-DF2 missed our pass mark (0.2 eV and 25%, with differences under 50% off and 85% right in sign). RPBE met it. Trends between faces are barely tested. No measured case had a halogen, a precursor or a large ligand, or was on Mo or a silicide.", "In all 26 whole reactions that were checked against tabulated enthalpies (of metal halides, carbonyls and RuO₄), all four methods put the way from the gaseous precursor to the film too far uphill, by a mean 1.6 to 1.9 eV a molecule (47% to 57% of the mean size). Their spread doesn't show this error, and how it's shared among the steps is unknown.", "That check is of clean faces. Among spectators only two values were checked, water's binding among O on Ru and CO's barrier to burning among O on Rh (with 0.44 of a layer, against the measured 0.5), and the mean absolute error was 0.18 eV (20% of the mean size) in rev-vdW-DF2, 0.33 (37%) in r²SCAN+rVV10, 0.18 (21%) in optB88-vdW and 0.27 (30%) in RPBE. These are too few for a pass.", "A lower arrangement may exist. A fragment that is no step's reactant has seldom had such a start.", "Of 161 random states and tops on covered faces, a search twice as long from another seed found one lower by over 0.1 eV for 29 (18%), by 1.12 eV at most, and only a higher one for 25. It found one for 1 of the 2 that had none.", "In 14 random cases with no spin in the narrower cells, VASP's r²SCAN+rVV10 gave the saddles' heights over their two ends within 0.008 eV of this program's on average (1.0% of their mean size), and 0.04 eV at worst."], "outcome": "The top is a saddle that was converged on DFT's forces, with a negative curvature along its mode. DFT relaxations from its two sides gave the structures before and after it. Those could stop at 0.05 eV/Å, so either may be a shelf and no true minimum.", "top_above_the_reactants_eV": {"covered": {"rev-vdW-DF2": 2.31, "r²SCAN+rVV10": 2.32, "optB88-vdW": 2.22, "RPBE": 2.3, "range": "0.10 eV, 4% of their mean size (0.10 eV without RPBE)"}, "clean": {"rev-vdW-DF2": 0.28, "r²SCAN+rVV10": 0.3, "optB88-vdW": 0.22, "RPBE": 0.23}}, "top_above_the_products_eV": {"covered": {"rev-vdW-DF2": 1.76, "r²SCAN+rVV10": 2.09, "optB88-vdW": 1.52, "RPBE": 1.23, "range": "0.86 eV, 52% of their mean size (0.57 eV without RPBE)"}, "clean": {"rev-vdW-DF2": 0.43, "r²SCAN+rVV10": 0.44, "optB88-vdW": 0.38, "RPBE": 0.45}}, "reaction_energy_eV": {"covered": {"rev-vdW-DF2": 0.54, "r²SCAN+rVV10": 0.23, "optB88-vdW": 0.69, "RPBE": 1.07, "range": "0.84 eV, 133% of their mean size (0.46 eV without RPBE)", "signs": "agree"}, "clean": {"rev-vdW-DF2": -0.15, "r²SCAN+rVV10": -0.14, "optB88-vdW": -0.16, "RPBE": -0.23}}, "rise_of_the_top_from_the_clean_face_eV": {"rev-vdW-DF2": 3.74, "r²SCAN+rVV10": 3.97, "optB88-vdW": 3.47, "RPBE": 3.55, "range": "0.50 eV, 14% of their mean size (0.50 eV without RPBE)", "signs": "agree"}, "rates": {"about": "By transition-state theory, at kT/h over the highest in free energy of the top and the two sides, with no tunnelling, diffusion or count of equivalent paths. Where two fragments meet, a constant is per site, and is to be multiplied by both coverages. The adsorbate's atoms vibrate harmonically on a rigid slab, with imaginary modes and those under 50 cm⁻¹ raised to that, which understates the entropy of what is loosely bound. They leave out the layer's own vibrations and the entropy of its arrangements.", "°C": [200, 300, 400], "forward": {"rev-vdW-DF2_zero_point_change_to_the_top_eV": -0.07, "rev-vdW-DF2_prefactor_over_the_top_at_300_°C_per_s": "1.0e+14", "log10_rate_constant_per_s": {"rev-vdW-DF2": [-9.9, -5.6, -2.6], "r²SCAN+rVV10": [-10.0, -5.7, -2.7], "optB88-vdW": [-8.9, -4.9, -2.0], "RPBE": [-9.8, -5.6, -2.6], "range": [1.1, 0.8, 0.7], "range_without_RPBE": [1.1, 0.8, 0.7]}}, "backward": {"rev-vdW-DF2_zero_point_change_to_the_top_eV": -0.07, "rev-vdW-DF2_prefactor_over_the_top_at_300_°C_per_s": "6.9e+14", "log10_rate_constant_per_s": {"rev-vdW-DF2": [-3.3, 0.0, 2.3], "r²SCAN+rVV10": [-6.8, -2.9, -0.2], "optB88-vdW": [-0.8, 2.1, 4.1], "RPBE": [2.4, 4.6, 6.2], "range": [9.2, 7.5, 6.4], "range_without_RPBE": [6.0, 5.0, 4.3]}}}, "in_rev-vdW-DF2": {"apart": {"RhCl(CO)*": "Rh to 2 Rh; Rh to a spectator's O (×4)", "RhCl*": "Rh to 4 Rh; Cl to 1 Rh; Rh to a spectator's O (×3)", "CO*": "C to 2 Rh"}, "along_the_path": {"before": {"eV_against_the_top_on_the_structures_mesh": -2.29, "parting_Rh1–C2_Å": 1.86, "bonded": "Rh to 2 Rh; Rh to a spectator's O (×4)"}, "top": {"eV_against_the_top_on_the_structures_mesh": 0.0, "parting_Rh1–C2_Å": 3.44, "bonded": "Rh to 1 Rh; C to 1 Rh; Rh to a spectator's O (×4)"}, "after": {"eV_against_the_top_on_the_structures_mesh": -1.73, "parting_Rh1–C2_Å": 3.57, "bonded": "Rh to 2 Rh; C to 2 Rh; Rh to a spectator's O (×4)"}}, "at_the_top": {"bonds_to_the_slab_Å": {"Rh1–Rh(s)": [3.05], "C2–Rh(s)": [2.48]}, "own_bonds_Å": {"C2–O3": 1.14, "Rh1–Cl4": 2.22}, "bader_charge_e": 0.87, "bader_charges_e": {"Rh1": 1.17, "C2": 1.1, "O3": -1.08, "Cl4": -0.32}, "work_function_eV": {"the_layer_alone": 6.7, "with_it": 6.67}, "wavenumbers_cm-1": "97i 36 38 53 75 126 146 158 201 235 377 2093", "to_the_nearest_spectators_Å": ["Rh1–O(l) 1.95", "Rh1–O(l) 2.02", "Rh1–O(l) 2.11", "Rh1–O(l) 2.12"], "structure_Å": "Rh1 0.00 0.00 1.14; C2 0.14 -3.28 2.18; O3 -0.17 -3.81 3.14; Cl4 -0.39 1.27 2.92; Rh(s) -1.18 -2.34 -0.42; Rh(s) 0.85 -3.90 -0.11; O(l) -1.62 -1.09 1.11; O(l) -0.71 0.51 -0.68; O(l) 0.63 -1.53 -0.17; O(l) 1.59 1.11 0.28"}}, "notes": ["RhCl(CO)* is bound differently on the clean face (Rh to 5 Rh; C to 1 Rh; Cl to 2 Rh), so the two faces' values are of unlike states.", "The two faces' tops are bound in unlike ways, so their difference includes a change of path."], "notes_on_the_results": {"doubts": ["RhCl(CO)*, with the layer, moves an atom of the slab by about 0.83 Å, so it doesn't simply lie on the face as that was cut.", "RhCl*, with the layer, moves an atom of the slab by about 0.85 Å, so it doesn't simply lie on the face as that was cut.", "In rev-vdW-DF2 2 of 5 starts of CO* didn't stay as they were. The lowest of those moved an atom of the surface by 1.9 Å, 0.64 eV above the given state."]}, "run_times": ["a search for a fragment's layers with the learned potential PET-MAD (97 atoms): 5,657 s on 16 vCPUs (AMD EPYC).", "anneals by molecular dynamics, and relaxations with a learned potential, and not DFT (88 atoms): 49 s on one shared H100.", "relaxations with a learned potential, and not DFT (88 atoms): 1 s on one shared H100.", "rev-vdW-DF2 relaxation of a slab in our DFT code, 5 runs (88 atoms): 73 to 181 s each on 16 vCPUs (AMD EPYC, Intel Xeon).", "rev-vdW-DF2 single point on a slab in our DFT code, with a search for lower electronic states, 3 runs (88 to 92 atoms): 33 to 629 s each on 16 vCPUs (AMD EPYC).", "a search for a fragment's poses with the learned potential PET-MAD (76 atoms): 714 s on 16 vCPUs (AMD EPYC).", "a search for a step's saddles with the learned potential PET-MAD, 2 runs (76 to 92 atoms): 418 to 2,993 s each on 16 vCPUs (AMD EPYC).", "a search for a fragment's poses among spectators with the learned potential PET-MAD (92 atoms): 803 s on 16 vCPUs (AMD EPYC).", "rev-vdW-DF2 search for a saddle and its ends in our DFT code, with the learned potential PET-MAD choosing the steps (92 atoms): 3,776 s on 16 vCPUs (Intel Xeon).", "r²SCAN+rVV10 single point on a slab in our DFT code, with a search for lower electronic states, 2 runs (88 to 92 atoms): 316 to 369 s each on 16 vCPUs (AMD EPYC).", "optB88-vdW single point on a slab in our DFT code, with a search for lower electronic states, 2 runs (88 to 92 atoms): 50 to 181 s each on 16 vCPUs (AMD EPYC, Intel Xeon).", "RPBE single point on a slab in our DFT code, with a search for lower electronic states, 2 runs (88 to 92 atoms): 59 to 64 s each on 16 vCPUs (AMD EPYC).", "rev-vdW-DF2 force constants of an adsorbate by finite differences in our DFT code (92 atoms): 1,045 s on 16 vCPUs (Intel Xeon)."]}